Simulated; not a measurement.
{"formula": "YRhB4", "space_group": "Pbam", "property": "relaxed structure and formation energy", "method": {"name": "r²SCAN", "program": "dft", "known_error": "On alloys and other crystals with few anions or none in our tests, it missed measured formation enthalpies by 0.05 eV per atom and volumes by 1.5% on average. Its competing phases and elements may have used one too. Put on one zero, their energies agreed within 0.13 meV per atom in nine of ten, but about one magnetic run in fifty ended in another state."}, "notes": ["A learned potential took the relaxation's first steps, and DFT finished it. No distortion of lower symmetry was looked for, except any that an order of spins or orbitals brings, so the crystal may be unstable against one.", "The hull is built from a list of measured and predicted phases of these elements, in the same method. Most of those were relaxed by a learned potential and then loosely by DFT, which in a few left the potential's cell as it was.", "In our tests the cohesive energies of 22 transition metals missed by 0.4 eV per atom on average, and a compound carries its elements' errors in proportion.", "The states at the Fermi level are averaged over about 0.1 eV.", "A label such as B1 counts that element's sites, in the structure's order.", "The formation energy is relative to hcp Y (ferromagnetic in r²SCAN, unlike the real metal; the moments lower it by about 40 meV per atom), fcc Rh and α-rhombohedral B.", "A real form can lie above another if it is made at high pressure or temperature. DFT can also misrank two forms, as r²SCAN puts rutile above anatase, and hcp Co above bcc."], "values": {"formation_energy_eV_per_atom": -0.669, "energy_above_hull_meV_per_atom": 7, "cohesive_energy_eV_per_atom": 6.39, "band_gap_eV": 0.0, "states_at_fermi_level_per_eV_per_atom": 0.22, "unenhanced_sommerfeld_coefficient_mJ_per_K2_per_mol_of_atoms": 0.51, "density_g_per_cm3": 6.38, "volume_Å3_per_atom": 10.19, "magnetic_order": "none", "dimensions_of_bonding": 3, "is_polar": false, "nearest_neighbours_Å": {"B–B": 1.71, "Rh–B": 2.25, "Y–B": 2.63}, "neighbours": {"Y": "14 B at 2.63 to 2.77 Å, 4 Rh at 2.97 to 3.12 Å and 2 Y at 3.56 Å", "Rh": "10 B at 2.25 to 2.42 Å, 1 Rh at 2.76 Å and 4 Y at 2.97 to 3.12 Å", "B1": "3 B (1 at 1.76, 1 at 1.79 and 1 at 1.86 Å), 2 Rh at 2.32 Å and 4 Y (2 at 2.71 and 2 at 2.77 Å)", "B2": "3 B (1 at 1.71, 1 at 1.74 and 1 at 1.76 Å), 4 Rh (2 at 2.40 and 2 at 2.42 Å) and 2 Y at 2.63 Å", "B3": "3 B (1 at 1.74, 1 at 1.78 and 1 at 1.85 Å), 2 Rh at 2.33 Å and 4 Y (2 at 2.73 and 2 at 2.75 Å)", "B4": "3 B (1 at 1.79, 1 at 1.85 and 1 at 1.86 Å), 2 Rh at 2.25 Å and 4 Y (2 at 2.74 and 2 at 2.77 Å)"}, "lowest_mixture_of_other_formulas": [{"formula": "YB4", "space_group": "P4/mbm", "share_of_atoms": 0.682, "formation_energy_eV_per_atom": -0.66, "structure_is_from": "the Materials Project"}, {"formula": "Y2Rh9B6", "space_group": "P6/mmm", "share_of_atoms": 0.258, "formation_energy_eV_per_atom": -0.702, "structure_is_from": "the Materials Project"}, {"formula": "RhB", "space_group": "P6_3/mmc", "share_of_atoms": 0.061, "formation_energy_eV_per_atom": -0.435, "structure_is_from": "the Materials Project"}], "energy_above_that_mixture_meV_per_atom": -12}, "structure": {"cell": {"a": 5.954, "b": 11.547, "c": 3.557}, "sites": [["Y", "4g", 0.131, 0.1489, 0], ["Rh", "4g", 0.142, 0.4057, 0], ["B", "4h", 0.0224, 0.6922, 0.5], ["B", "4h", 0.112, 0.5467, 0.5], ["B", "4h", 0.1368, 0.9692, 0.5], ["B", "4h", 0.2109, 0.8132, 0.5]], "relaxed_in": "r²SCAN", "before_relaxation": {"source": "a calculated one from the Materials Project", "space_group": "Pbam", "cell": {"a": 5.956, "b": 11.55, "c": 3.561}, "sites": [["Y", "4g", 0.1313, 0.1489, 0], ["Rh", "4g", 0.1422, 0.4056, 0], ["B", "4h", 0.0222, 0.6922, 0.5], ["B", "4h", 0.1119, 0.5468, 0.5], ["B", "4h", 0.1368, 0.9692, 0.5], ["B", "4h", 0.2105, 0.8134, 0.5]]}}, "notes_on_the_results": {"notes": ["The crystal lies 7 meV per atom above another structure of this formula, one built by analogy with a form of YNiB₄, in space group I4/mmm. That structure has a formation energy of −0.675 eV per atom and 10.9 Å³ per atom, and is listed with 24 atoms in its primitive cell. On its own mesh of k-points, that structure's gap is zero in r²SCAN.", "The relaxed crystal is itself among the listed phases, one from the Materials Project, and the Materials Project or the COD lists a sample in its space group.", "No lower state came from starting with parallel or opposed spins."]}, "run_times": {"relaxation_and_ground_state": ["The learned potential PET-MAD, first guess at the structure, which DFT may not use (24 atoms): 13 s on 4 vCPUs (AMD EPYC).", "r²SCAN single point, 3 runs (24 atoms): from 19 s (144 k-points, light settings) to 22 s (150 k-points, light settings) on 4 vCPUs (AMD EPYC), summing to 62 s.", "r²SCAN single point, 9 runs: from 9 s (24 atoms, 150 k-points, spin-polarised, light settings) to 31 s (48 atoms, 72 k-points, spin-polarised, light settings) on 16 vCPUs (AMD EPYC), summing to 2.5 min.", "r²SCAN relaxation (24 atoms, 160 k-points, 6 steps): 16 s on 16 vCPUs (AMD EPYC).", "r²SCAN single point with band energies (24 atoms, 210 k-points, bands at 179 k-points): 17 s on 16 vCPUs (AMD EPYC).", "Together these used 53 vCPU-minutes."]}}